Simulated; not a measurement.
{"formula": "ScGeF7", "space_group": "P2_1/m", "property": "refractive index and optical absorption", "method": {"name": "r²SCAN by independent particles, moved to HSE06's gap, without excitons, local fields, phonons or spin–orbit coupling", "program": "dft", "known_error": "In our tests on 54 crystals with direct gaps over 1.2 eV, it missed the refractive index measured below the gap by 3% on average, while Abbe numbers were about a quarter too high, and absorption near the edge was often only half the measured."}, "notes": ["The onsets rest on HSE06's gap, which is too narrow in such halides, and leave out excitons, which lower a real edge and so take back part of that error. In our tests on five, that gap lay from 1.5 eV under the measured edge of absorption to 0.3 above it.", "Coordinates of k are in the reciprocal axes of the conventional cell.", "The remaining notes are on the crystal's structure and ground state.", "The gap of a halide in r²SCAN is typically 25 to 35% too narrow, by our tests."], "structure": {"cell": {"a": 5.544, "b": 5.267, "c": 7.853, "beta": 107.21}, "sites": [["Sc", "2e", 0.125, 0.25, 0.2005], ["Ge", "2e", 0.3429, 0.25, 0.7299], ["F", "2a", 0, 0, 0], ["F", "2e", 0.2697, 0.25, 0.4923], ["F", "2e", 0.4185, 0.25, 0.9614], ["F", "4f", 0.1073, 0.0031, 0.7077], ["F", "4f", 0.4206, 0.5091, 0.266]], "relaxed_in": "r²SCAN", "starting_structure": "a guess, made by putting other elements into another crystal's structure, and relaxing or resizing it with learned potentials"}, "values": {"refractive_index_at_long_wavelengths": 1.48, "electronic_permittivity": 2.19, "refractive_index_at_589_nm": 1.49, "refractive_index_at_589_nm_by_polarisation": {"at 8° from a": 1.47, "nearly perpendicular to the ab plane": 1.49, "along b": 1.49}, "birefringence_at_long_wavelengths": 0.024, "birefringence_at_589_nm": 0.025, "abbe_number": 86, "onset_of_direct_absorption_at_1_per_μm_eV": 8.28, "onset_above_band_gap_eV": 0.39, "onset_of_direct_absorption_at_10_per_μm_eV": 8.72, "direct_absorption_at_589_nm_per_μm": 0, "efficiency_of_an_ideal_solar_cell_0.5_μm_thick_by_direct_absorption_percent": 0.0}, "ground_state": {"method": "r²SCAN", "program": "dft", "energy_above_hull_meV_per_atom": 0, "magnetic_order": "none"}, "notes_on_the_results": {"notes": ["Every transition is moved up by 1.83 eV, which makes the least direct gap 8.00 eV, as in HSE06. The band gap in HSE06 is 7.90 eV, and without phonons nothing is absorbed between the two.", "The transition across r²SCAN's least direct gap, at the zone-boundary point k = (0.5, 0, −0.5), is forbidden or nearly so: its Kane energy 2|p|²/m is under 0.01 eV. The first transition at that point whose mean Kane energy is 1 eV or more lies 2.78 eV higher.", "Some polarisation reaches 1 per μm at 8.23 eV, and at 8.50 eV all of them do, a spread of 0.27 eV. The first polarisation lies along b and the last nearly perpendicular to the ab plane, 90° apart.", "Up to 15 eV, the mean ε₂, smoothed, has a peak of 2.1 at 11.5 eV."]}, "run_times": {"this_property": ["HSE06 single point with band energies (18 atoms, 24 k-points, bands at 4 k-points): 18 s on 16 vCPUs (AMD EPYC).", "r²SCAN single point with independent-particle optics, 2 runs (18 atoms, 72 k-points): 24 s (1 k-point for the optics, 45 empty bands) and 13 min (63 empty bands) on 4 vCPUs (AMD EPYC).", "Together these used 58 vCPU-minutes."]}}